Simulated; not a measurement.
{"formula": "Li2B4O7", "space_group": "I4_1cd", "property": "band gap", "method": {"name": "HSE06, without phonons or spin–orbit coupling, but for the values that name the coupling", "program": "dft"}, "notes": ["Coordinates of k are in the reciprocal axes of the conventional cell."], "caution": "The crystal's structure or ground state is in some doubt; see the notes after the results.", "values": {"band_gap_eV": 7.76, "gap_type": "indirect", "valence_top_at": "zone-boundary point k = (0, 0, 1)", "conduction_bottom_at": "Γ", "least_direct_gap_eV": 7.83, "least_direct_gap_at": "Γ", "band_gap_with_spin_orbit_eV": 7.76}, "measured": ["Measured: optical gap 7.3 eV (absorption edge)."], "structure": {"cell": {"a": 9.443, "c": 10.471}, "sites": [["Li", "16b", 0.1569, 0.1727, 0], ["B", "16b", 0.0521, 0.1128, 0.7409], ["B", "16b", 0.0853, 0.3317, 0.6093], ["O", "8a", 0, 0, 0.1613], ["O", "16b", 0.058, 0.3438, 0.089], ["O", "16b", 0.0689, 0.1778, 0.3134], ["O", "16b", 0.1362, 0.2193, 0.6753]], "relaxed_in": "r²SCAN", "starting_structure": "a measured one from the Crystallography Open Database"}, "ground_state": {"method": "r²SCAN", "program": "dft", "energy_above_hull_meV_per_atom": 1, "band_gap_eV": 6.58, "magnetic_order": "none"}, "notes_on_the_results": {"notes": ["Spin–orbit coupling doesn't change the gap in r²SCAN on this structure, and so is taken not to change HSE06's.", "The remaining notes are on the crystal's structure and ground state.", "Learned potentials relaxed some other structures of this formula and put them higher, and DFT didn't calculate them, so one may still be lower."], "on_the_method": {"known_error": "In our tests on 19 crystals other than halides to which it gave over 6 eV, HSE06 missed the measured gap, mostly an edge of absorption, by 0.65 eV on average, and was usually too narrow."}}, "run_times": {"this_property": ["HSE06 single point with band energies (52 atoms, 16 k-points, bands at 2 k-points): 62 s on 16 vCPUs (AMD EPYC).", "r²SCAN+SOC single point with band energies (52 atoms, 3×3×3 k-mesh, with a search for the band edges over many further k-points): 95 s on 16 vCPUs (AMD EPYC).", "Together these used 42 vCPU-minutes.", "Of these, the runs added for a study of the band edges with spin–orbit coupling (methods run: r²SCAN+SOC) used 25 vCPU-minutes.", "A calculation may also rest on runs that weren't added for it."]}}